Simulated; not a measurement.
{"formula": "SrCa2Te3", "space_group": "Immm", "property": "point defect", "of": {"defect": "La on Ca's site"}, "method": {"name": "HSE06 supercell at one k-point, with the atoms held where r²SCAN+rVV10 left them after a search in PBEsol, and corrected for its size", "program": "VASP 6.6.1, with our DFT code for the band gap and the permittivities, and pydefect 0.10.1 for the correction"}, "notes": ["Charges from +1 to −3 were calculated, in a supercell of 48 atoms whose images lie 11.2 Å apart. There, at one mean-value k-point, away from Γ, VASP relaxed 19 defect structures with PBEsol, and then, with r²SCAN+rVV10, the best at each charge that the defect held. A relaxation stops, often at its first step in the second functional, once it is predicted to gain under 4 meV more in the first or 8 meV in the second, and that gain is counted. One that runs out of steps may have up to 50 meV left. The size correction (after Kumagai and Oba) uses a static permittivity of 11.0 to 11.6 by axis.", "Only the nearest neighbours are listed, so longer bonds may be left out.", "The remaining notes are on the crystal's structure and ground state.", "The gap in r²SCAN+rVV10 is typically 20 to 30% too narrow, by our tests.", "With spin–orbit coupling a gap in r²SCAN+rVV10 is usually too narrow, so it needn't be nearer the real one than the gap without."], "caution": "Some of these results are doubtful; see the notes after them.", "structure": {"cell": {"a": 4.561, "b": 6.472, "c": 13.688}, "sites": [["Sr", "2a", 0, 0, 0], ["Ca", "4i", 0, 0, 0.3345], ["Te", "2d", 0.5, 0, 0.5], ["Te", "4j", 0.5, 0, 0.1738]], "relaxed_in": "r²SCAN+rVV10", "starting_structure": "a calculated one from the Alexandria database"}, "values": {"host_band_gap_eV": 2.33, "stable_charges": null, "transition_levels": [{"charges": "+1/0", "above_valence_band_eV": null, "below_conduction_band_eV": null}]}, "ground_state": {"method": "r²SCAN+rVV10", "program": "our DFT code", "energy_above_hull_meV_per_atom": 11, "magnetic_order": "none"}, "notes_on_the_results": {"notes": ["VASP then ran HSE06 on four of the defect's structures and on the perfect cell, with the atoms held. Those are the states that were stable in r²SCAN or might become so, with any other spin that lay lowest in PBEsol but that neither of the two could hold, and the hybrid hasn't tested any other charge. The valence-band top is the perfect cell's highest level, moved by r²SCAN's step from its k-point to the true top, and the gap of 2.3 eV is HSE06's by our DFT code. These values leave out spin–orbit coupling, which narrows the ground state's gap by 0.27 eV.", "The study in r²SCAN has these doubts. At a charge of 0 the electron settles on La, whose empty 4f levels r²SCAN puts too low, so that charge's energy and levels aren't settled. The hybrid ran only on its structures, so a level beside a charge of 0 isn't settled here either.", "A carrier is widely spread in the hybrid. In so small a cell its exchange with itself and the size correction then make its level too deep, so that isn't settled.", "As the Fermi level rises through the gap, the defect's charge seems to go from +1 to 0. (+1/0) isn't settled, and came out 2.14 eV above the valence-band top and 0.19 eV below the conduction-band bottom. No negative state was found to be stable in the gap (though the crossing (0/−1) lies only 0.10 eV inside the conduction band).", "Counting from the valence-band top, the study from r²SCAN+rVV10's energies, in the same gap, has (+1/0) at 2.21 eV. Not all of that study's levels are settled.", "At a charge of +1, it has 6 Te at 3.18 to 3.22 Å, where Ca had 6 Te at 3.17 to 3.24 Å. At a charge of 0, with one unpaired electron and 36% of the atoms' spin on one La, it has 6 Te at 3.20 to 3.24 Å, where Ca had 6 Te at 3.17 to 3.24 Å.", "At a charge of 0 a carrier has a wide orbital, which in so small a cell gains up to 0.08 eV too much by exchange with itself, so it may be bound that much less.", "Where La has a partly filled d or f shell, its levels are less sure, since its structures and spins come from semilocal functionals, and a hybrid too can misplace such a shell. At a charge of −1 the extra electrons spread widely from each of the search's usual starting structures that settled in PBEsol, whose conduction band lies too low. So four distorted starting structures were relaxed again at a k-point where that band lies 0.68 eV higher. None gave a settled structure with those electrons localised in the gap. A DX centre isn't ruled out."], "on_the_method": {"known_error": "Twenty donors' levels were 0.13 eV from measured ones on average, but the eight deeper than 0.1 eV were 0.3 off and the worst 1.2."}}, "run_times": {"this_property": ["Our DFT code, r²SCAN single point, 2 runs (6 atoms): 6 s (48 k-points) and 11 s (192 k-points) on 4 vCPUs (AMD EPYC).", "Our DFT code, r²SCAN single point with band energies, 3 runs (6 atoms, 48 k-points): from 11 s (bands at 18 k-points) to 15 s (bands at 38 k-points) on 4 vCPUs (AMD EPYC), summing to 39 s.", "Our DFT code, HSE06 single point with band energies (6 atoms, 48 k-points, bands at 2 k-points): 47 s on 16 vCPUs (Intel Xeon).", "Our DFT code, r²SCAN single point with band energies (6 atoms, 135 k-points, bands at 4 k-points): 7 s on 4 vCPUs (Intel Xeon).", "Our DFT code, r²SCAN DFPT Γ-point phonons, permittivity and Born charges with their ground state (6 atoms, 72 k-points, further k-points of its own for the field's response): 32 s on 16 vCPUs (Intel Xeon).", "pydefect, finite-size charge corrections, 23 runs: 1 to 3 s each on 4 vCPUs (AMD EPYC), summing to 55 s.", "Its runs, timed or not, include those on the perfect crystal, and the semilocal search for the defect's structures."]}}